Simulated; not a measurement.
{"formula": "LiPb2SbSe4", "space_group": "Imma", "property": "relaxed structure and formation energy", "method": {"name": "r²SCAN+rVV10", "program": "dft"}, "notes": ["A learned potential took the relaxation's first steps, and DFT finished it. No distortion of lower symmetry was looked for, except any that an order of spins or orbitals brings, so the crystal may be unstable against one.", "The values with spin–orbit coupling rest on a further run, with no atom moved. All the others leave it out. In our tests on four compounds of Pb, formation energies lay 0.12 eV per atom below measured enthalpies on average without the coupling, and 0.03 below with it.", "The hull is built from a list of measured and predicted phases of these elements, in the same method. Most of those were relaxed by a learned potential and then loosely by DFT, which in a few left the potential's cell as it was.", "Without spin–orbit coupling, which lowers free atoms of Tl, Pb, Bi and Po, the cohesive energy is too high.", "A label such as Pb1 counts that element's sites, in the structure's order.", "The formation energy is relative to bcc Li, fcc Pb, rhombohedral Sb and trigonal Se.", "Our list of phases has no other structure of this formula, so none was compared.", "Its two gaps alone don't show whether spin–orbit coupling has inverted the bands."], "caution": "Some of these results are doubtful; see the notes after them.", "structure": {"cell": {"a": 8.332, "b": 8.434, "c": 11.708}, "sites": [["Li", "4a", 0, 0, 0], ["Pb", "4b", 0, 0, 0.5], ["Pb", "4c", 0.25, 0.25, 0.25], ["Sb", "4d", 0.25, 0.25, 0.75], ["Se", "8h", 0, 0.0126, 0.7618], ["Se", "8i", 0.2346, 0.25, 0.9933]], "relaxed_in": "r²SCAN+rVV10", "before_relaxation": {"source": "a calculated one from the Alexandria database", "space_group": "Imma", "cell": {"a": 8.421, "b": 8.525, "c": 11.819}, "sites": [["Li", "4a", 0, 0, 0], ["Pb", "4b", 0, 0, 0.5], ["Pb", "4c", 0.25, 0.25, 0.25], ["Sb", "4d", 0.25, 0.25, 0.75], ["Se", "8h", 0, 0.0134, 0.7621], ["Se", "8i", 0.2345, 0.25, 0.9929]]}}, "values": {"formation_energy_eV_per_atom": -0.664, "energy_above_hull_meV_per_atom": 30, "cohesive_energy_eV_per_atom": 3.34, "band_gap_eV": 0.0, "states_at_fermi_level_per_eV_per_atom": 0.002, "unenhanced_sommerfeld_coefficient_mJ_per_K2_per_mol_of_atoms": 0.004, "density_g_per_cm3": 6.93, "volume_Å3_per_atom": 25.71, "magnetic_order": "none", "formation_energy_with_spin_orbit_eV_per_atom": -0.613, "band_gap_with_spin_orbit_eV": 0.23, "dimensions_of_bonding": 3, "is_polar": false, "nearest_neighbours_Å": {"Li–Se": 2.79, "Sb–Se": 2.85, "Pb–Se": 3.01}, "neighbours": {"Li": "6 Se (2 at 2.79 and 4 at 2.88 Å) [LiSe₆ octahedron, angles 86 to 94°]", "Pb1": "6 Se (4 at 3.06 and 2 at 3.07 Å) [PbSe₆ octahedron]", "Pb2": "6 Se (2 at 3.01 and 4 at 3.04 Å) [PbSe₆ octahedron, angles 86 to 94°]", "Sb": "6 Se (2 at 2.85 and 4 at 2.89 Å) [SbSe₆ octahedron, angles 85 to 95°]", "Se1": "1 Li at 2.79 Å, 2 Sb at 2.89 Å and 3 Pb (2 at 3.04 and 1 at 3.07 Å)", "Se2": "1 Sb at 2.85 Å, 2 Li at 2.88 Å and 3 Pb (1 at 3.01 and 2 at 3.06 Å)"}, "lowest_mixture_of_other_formulas": [{"formula": "PbSe", "space_group": "Fm-3m", "share_of_atoms": 0.5, "formation_energy_eV_per_atom": -0.669, "structure_is_from": "the Materials Project"}, {"formula": "LiSbSe2", "space_group": "C2/c", "share_of_atoms": 0.5, "formation_energy_eV_per_atom": -0.719, "structure_is_by_analogy": true}], "energy_above_that_mixture_meV_per_atom": 30}, "notes_on_the_results": {"notes": ["The states at the Fermi level are averaged over about 0.1 eV. The mesh of k-points doesn't resolve so few, so they and the Sommerfeld coefficient are only rough.", "Through its 6 Se, Li shares edges with 2 Li, 6 Pb and 4 Sb, and corners with 6 Pb. Through its 6 Se, Pb1 shares edges with 2 Li, 6 Pb and 4 Sb, and corners with 6 Li. Through its 6 Se, Pb2 shares edges with 4 Li, 6 Pb and 2 Sb, and corners with 6 Sb. Through its 6 Se, Sb shares edges with 4 Li, 6 Pb and 2 Sb, and corners with 6 Pb.", "No moments survive from a start with parallel spins.", "Any gap is under 0.05 eV, as the valence and conduction bands touch or nearly do.", "Its bands, in r²SCAN+rVV10, touch or overlap only slightly, and that functional can close a real gap."], "on_the_method": {"known_error": "On compounds with a large volume per atom in our tests, it missed measured formation enthalpies by 0.06 eV per atom and volumes by 1.7% on average. Its competing phases and elements may have used any of our builds. Put on one zero, their energies agreed within 0.13 meV per atom in nine of ten, but about one magnetic run in fifty ended in another state."}}, "run_times": {"relaxation_and_ground_state": ["The learned potential PET-MAD, first guess at the structure, which DFT may not use (16 atoms): 12 s on 4 vCPUs (AMD EPYC).", "r²SCAN+rVV10 single point, 2 runs (16 atoms): 24 s (72 k-points, light settings) and 44 s (3×3×3 k-mesh, spin-polarised) on 4 vCPUs (Intel Xeon).", "r²SCAN+rVV10 single point, 2 runs (16 atoms): 11 s (72 k-points, spin-polarised, light settings) and 15 s (6×6×6 k-mesh) on 16 vCPUs (Intel Xeon).", "r²SCAN+rVV10 relaxation (16 atoms, 5×5×5 k-mesh, 5 steps): 19 s on 16 vCPUs (Intel Xeon).", "r²SCAN+rVV10 single point with band energies, 4 runs (16 atoms, 5×5×5 k-mesh): from 13 s (bands at 7 k-points) to 31 s (bands at 4 k-points) on 16 vCPUs (Intel Xeon), summing to 82 s.", "r²SCAN+rVV10 single point with density of states (16 atoms, 48 k-points, 384-point k-mesh for the density of states): 26 s on 16 vCPUs (Intel Xeon).", "r²SCAN+rVV10+SOC single point with density of states (16 atoms, 48 k-points, 384-point k-mesh for the density of states): 49 s on 16 vCPUs (Intel Xeon).", "r²SCAN+rVV10+SOC single point with band energies, 2 runs (16 atoms, 48 k-points): 30 s (bands at 12 k-points) and 39 s (with a search for the band edges over many further k-points) on 16 vCPUs (Intel Xeon).", "Together these used 78 vCPU-minutes."]}}